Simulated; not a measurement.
{"formula": "Fe2(SO4)3", "space_group": "R-3", "property": "orbital make-up of the electronic states", "method": {"name": "r²SCAN+U (U = 2.5 eV on Fe), with Löwdin's projections of the states", "program": "our DFT code", "known_error": "In our tests on eleven compounds of Cr to Ni, VASP's U, which acts on other orbitals than our DFT code's, gave the d states 1 to 9 points more of the valence edge, in one made the lowest empty state another band's, and moved the d states' centre up by up to 0.4 eV and the anion's p down by up to 0.6 in the five where those were compared, while another choice of orbitals often changes a share by 10 to 60% of itself."}, "notes": ["Our DFT code projects the states on free atoms' orbitals, made orthogonal by Löwdin's method, and our own script averages over energy, so counts and shares are approximate.", "A shell's centre is the mean energy of the middle 80% of its filled states, over all its element's atoms, and its marks are the means around their 10% and 90% points. Its count includes its share of the bonds, so a formally empty shell has one too.", "What a shell has below the lowest energy that is counted, as in the 2s bands of N, O and F, is left out, so its count can be short.", "Energies are from the valence-band top, and states are counted down to −12 eV. A shell may have gaps between its marks, so its centre is a mean and needn't be a level. Weight in a distant band can pull a mark far out, and the centre too.", "The U lowers the filled states of the shell that it acts on and raises the empty ones, so these figures depend on its size.", "The shares of the highest filled and the lowest empty state are means over any states that are degenerate with them. Those within 0.3 eV can differ, since a flatter band nearby can outweigh that state.", "The rest of the states lies in shells that aren't named, such as most elements' outer s, or in no orbital, as between the atoms. Most metals' empty p shells aren't projected on, so their neighbours' counts and shares take in part of that weight.", "The remaining notes are on the crystal's structure and ground state.", "In our tests on oxides, the gap in r²SCAN with a U missed measured ones by 0.5 eV on average, and was about as often too wide as too narrow.", "r²SCAN+U can choose the wrong magnetic order, or give one to a crystal that really has none."], "values": {"filled_shells": {"Fe 3d": {"electrons_per_atom": 5.6, "centre_eV": -5.88, "lower_mark_eV": -8.2, "upper_mark_eV": -2.1}, "S 3p": {"electrons_per_atom": 1.2, "centre_eV": -6.22, "lower_mark_eV": -7.8, "upper_mark_eV": -3.0}, "O 2p": {"electrons_per_atom": 4.9, "centre_eV": -2.98, "lower_mark_eV": -7.5, "upper_mark_eV": -0.4}}, "shares_within_0.3_eV_of_the_valence_band_top_percent": {"O 2p": 95, "Fe 3d": 3, "the rest": 1}, "shares_within_0.3_eV_of_the_conduction_band_bottom_percent": {"Fe 3d": 90, "O 2p": 9, "S 3p": 1, "the rest": 1}, "shares_of_the_highest_filled_state_percent": {"O 2p": 95, "Fe 3d": 4, "the rest": 1}, "shares_of_the_lowest_empty_state_percent": {"Fe 3d": 91, "O 2p": 6, "S 3p": 1, "the rest": 2}}, "structure": {"cell": {"a": 8.248, "c": 22.404}, "sites": [["Fe", "6c", 0, 0, 0.1443], ["Fe", "6c", 0, 0, 0.3498], ["S", "18f", 0.0027, 0.2904, 0.7493], ["O", "18f", 0.0113, 0.8051, 0.1939], ["O", "18f", 0.0335, 0.2069, 0.0899], ["O", "18f", 0.083, 0.2258, 0.7023], ["O", "18f", 0.0829, 0.2294, 0.3995]], "relaxed_in": "r²SCAN+U (U = 2.5 eV on Fe)", "starting_structure": "a measured one from the Crystallography Open Database"}, "ground_state": {"method": "r²SCAN+U", "program": "our DFT code", "energy_above_hull_meV_per_atom": 0, "magnetic_order": "ferrimagnetic"}, "notes_on_the_results": {"notes": ["The remaining notes are on the crystal's structure and ground state.", "Its opposed Fe moments are equal, as in an antiferromagnet, and it counts as ferrimagnetic only because no symmetry relates their sites."]}, "run_times": {"this_property": ["Our DFT code, r²SCAN+U single point with density of states (34 atoms, 4×4×4 k-mesh, 8×8×8 k-mesh for the density of states, spin-polarised): 2.7 min on 16 vCPUs (Intel Xeon)."]}}